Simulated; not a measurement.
{"formula": "Nb2IrGa3", "space_group": "P6_3/mmc", "property": "optical response and colour of a metal", "method": {"name": "r²SCAN", "program": "dft", "known_error": "In our tests on 21 metals, its reflectance near 633 nm missed the measured one by 4 percentage points in the median, but by 19 to 28 in copper, TiN and AuAl₂, and in an earlier test by 38 in VN."}, "notes": ["The spectrum is that of independent particles, without local fields or spin–orbit coupling. The free electrons' damping isn't calculated, but taken as 0.1 eV. The transitions between bands are smeared by 0.1 eV, and their lifetimes, which would smooth peaks and dips, are left out.", "A reflectance is a flat surface's at normal incidence, and the colour is that of its mirror reflection in daylight. They and ε are means over polarisations. The film is free-standing and has that mean ε, and the sunlight is AM1.5G. The sphere is far smaller than the wavelength, and a value for a range is a mean over photon energy.", "The lowest plasmon is taken as the first energy at which ε₁ rises through zero with an ε₂ under 2, or under 5 if that zero is sharp. The strongest peak of energy loss can lie far higher. Over 8 eV ε₁ often grazes zero, so the plasmon can be many eV wide, and another zero could have counted. Its energy hasn't been tested against measurement."], "structure": {"cell": {"a": 5.148, "c": 8.013}, "sites": [["Nb", "4f", "1/3", "2/3", 0.0737], ["Ir", "2a", 0, 0, 0], ["Ga", "6h", 0.8282, 0.6564, 0.25]], "relaxed_in": "r²SCAN", "starting_structure": "a calculated one from the Alexandria database"}, "values": {"unscreened_plasma_energy_of_free_electrons_eV": 2.92, "least_unscreened_plasma_energy_over_polarisations_eV": 2.72, "polarisation_of_plasmon_and_onset": "along c", "lowest_plasmon_eV": 19.89, "interband_onset_eV": null, "reflectance_percent": {"450 nm": 50, "550 nm": 50, "633 nm": 52, "650 nm": 51}, "permittivity_at_633_nm": {"ε1": 5.4, "ε2": 22}, "interband_ε2": {"0.5 eV": 77, "0.75 eV": 48, "1 eV": 36, "1.25 eV": 31, "1.5 eV": 28, "2 eV": 22, "3 eV": 19, "5 eV": 12}, "colour_CIELAB": {"L*": 76, "a*": 2, "b*": 0, "C*": 2}, "sunlight_absorbed_by_an_opaque_piece_percent": 44, "daylight_through_a_10_nm_film_percent": 22, "width_of_hyperbolic_range_eV": 0.0, "absorption_of_a_small_sphere_in_water_um2_per_um3": {"400 to 700 nm": 12, "700 to 1350 nm": 5.0}, "mean_interband_ε2_from_800_to_2500_nm": 41}, "ground_state": {"method": "r²SCAN", "program": "dft", "energy_above_hull_meV_per_atom": 0, "magnetic_order": "none"}, "notes_on_the_results": {"notes": ["The free electrons' plasma energy is 2.92 eV (2.7 across c and 3.3 along c). The plasmon is given for light polarised along c, where the crystal conducts best. That polarisation's ε₁ first rises through zero at 0.41 eV, but with an ε₂ of 105 that is too damped to count as a plasmon. The lowest zero that is sharp, or has little loss, is the plasmon at 19.89 eV.", "Up to 8 eV, the mean ε₂ of the transitions between bands has a local peak of 11 at 7.2 eV. For light polarised along c, the ε₂ of the transitions between bands is already over 1 at 0.3 eV, the lowest energy that is looked at, so no onset is given. A clear window, in which it stays under 1 just above the plasmon, is looked for only where the plasmon lies under 5 eV.", "The absorption of a small sphere of it in water has no strong, clear peak between 0.5 and 5 eV, but rises to 39 μm² per μm³ by 5 eV. The sphere's plasmon needs ε₁ near −3.5 and a small ε₂.", "From 4.66 eV to 5.80 eV, ε₁ is negative for one polarisation and positive for another, and that is the widest of several such stretches. But to count as hyperbolic it has to be larger in size than ε₂ in both, and no such range is 0.05 eV wide. Within that stretch it comes nearest at 5.36 eV, where ε is 1.6 + 12i across c and −1.9 + 15i along c."]}, "run_times": {"this_property": ["r²SCAN single point with independent-particle optics (12 atoms, 486 k-points, 170 bands, k·p interpolation between the k-points): 2.3 min on 4 vCPUs (AMD EPYC)."]}}